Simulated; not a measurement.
{"formula": "MnRh2Te2Se2", "space_group": "C2/m", "property": "altermagnetism and spin splitting", "method": {"name": "r²SCAN", "program": "dft", "known_error": "Its classing of a given order agreed with a second analysis for all 137 antiferromagnets in our tests, so it is as sure as the calculated order and structure."}, "notes": ["The values leave out spin–orbit coupling.", "The remaining notes are on the crystal's structure and ground state.", "r²SCAN can give a metal moments that are too large, or that the real one lacks, and can choose the wrong order."], "caution": "The crystal's structure or ground state is in some doubt; see the notes after the results.", "structure": {"cell": {"a": 12.92, "b": 3.854, "c": 6.927, "beta": 118.65}, "sites": [["Mn", "2a", 0, 0, 0], ["Rh", "4i", 0.248, 0, 0.2476], ["Te", "4i", 0.1355, 0, 0.4819], ["Se", "4i", 0.3663, 0, 0.0315]], "relaxed_in": "r²SCAN", "starting_structure": "a calculated one from the Open Quantum Materials Database"}, "values": {"is_altermagnet": false, "largest_spin_moment_within_a_sphere_μB": 4.22}, "ground_state": {"method": "r²SCAN", "program": "dft", "energy_above_hull_meV_per_atom": 46, "magnetic_order": "antiferromagnetic"}, "notes_on_the_results": {"notes": ["In the calculated order, spins are opposed in all of the Mn–Mn pairs at 3.85 Å. The real crystal's pattern can be another.", "It isn't an altermagnet, since a translation takes one spin's atoms to the other's, which makes the two spins' bands the same at every k-point. None of the orders that were searched is one.", "The remaining notes are on the crystal's structure and ground state.", "The ground state's bands, in r²SCAN, touch or overlap only slightly, and that functional can close a real gap."]}}